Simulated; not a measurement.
{"formula": "La6CoIn", "space_group": "C2/m", "property": "optical response and colour of a metal", "method": {"name": "r²SCAN", "program": "dft", "known_error": "In our tests on 21 metals, its reflectance near 633 nm missed the measured one by 4 percentage points in the median, but by 19 to 28 in copper, TiN and AuAl₂, and in an earlier test by 38 in VN."}, "notes": ["The spectrum is that of independent particles, without local fields or spin–orbit coupling. The free electrons' damping isn't calculated, but taken as 0.1 eV. The transitions between bands are smeared by 0.1 eV, and their lifetimes, which would smooth peaks and dips, are left out.", "A reflectance is a flat surface's at normal incidence, and the colour is that of its mirror reflection in daylight. They and ε are means over polarisations. The film is free-standing and has that mean ε, and the sunlight is AM1.5G. The sphere is far smaller than the wavelength, and a value for a range is a mean over photon energy.", "r²SCAN misplaces the f levels of La, so the transitions from or to them are unreliable.", "The lowest plasmon is taken as the first energy at which ε₁ rises through zero with an ε₂ under 2, or under 5 if that zero is sharp. The strongest peak of energy loss can lie far higher. Over 8 eV ε₁ often grazes zero, so the plasmon can be many eV wide, and another zero could have counted. Its energy hasn't been tested against measurement.", "The remaining notes are on the crystal's structure and ground state.", "r²SCAN puts the magnetic metals Cr, Fe and Co too low in energy beside many of their compounds, so one that has been made can seem unstable, most of all where that element is among its competing phases."], "values": {"unscreened_plasma_energy_of_free_electrons_eV": 2.39, "least_unscreened_plasma_energy_over_polarisations_eV": 2.26, "polarisation_of_plasmon_and_onset": "in the direction in which the crystal conducts best", "lowest_plasmon_eV": 10.11, "interband_onset_eV": null, "reflectance_percent": {"450 nm": 57, "550 nm": 60, "633 nm": 63, "650 nm": 63}, "permittivity_at_633_nm": {"ε1": -8.0, "ε2": 20}, "interband_ε2": {"0.5 eV": 102, "0.75 eV": 67, "1 eV": 44, "1.25 eV": 32, "1.5 eV": 28, "2 eV": 19, "3 eV": 11, "5 eV": 5.9}, "plasmonic_quality_−ε1/ε2_at_633_nm": 0.4, "colour_CIELAB": {"L*": 82, "a*": 1, "b*": 3, "C*": 3}, "sunlight_absorbed_by_an_opaque_piece_percent": 36, "daylight_through_a_10_nm_film_percent": 25, "width_of_hyperbolic_range_eV": 0.0, "absorption_of_a_small_sphere_in_water_um2_per_um3": {"400 to 700 nm": 18, "700 to 1350 nm": 4.6}, "mean_interband_ε2_from_800_to_2500_nm": 50}, "structure": {"cell": {"a": 8.126, "b": 10.329, "c": 6.498, "beta": 104.28}, "sites": [["La", "4i", 0.2781, 0, 0.8971], ["La", "8j", 0.1122, 0.1961, 0.2887], ["Co", "2a", 0, 0, 0], ["In", "2d", 0, 0.5, 0.5]], "relaxed_in": "r²SCAN", "starting_structure": "a calculated one from the Alexandria database"}, "ground_state": {"method": "r²SCAN", "program": "dft", "energy_above_hull_meV_per_atom": 85, "magnetic_order": "none"}, "notes_on_the_results": {"notes": ["The free electrons' plasma energy is 2.39 eV (2.6 at 35° from a, 2.3 along b and 2.3 at 50° from c). The plasmon is given for light polarised in the direction in which the crystal conducts best. With the transitions between bands, the lowest plasmon lies at 10.11 eV, where that polarisation's ε₁ rises through zero and ε₂, with the free electrons' part, is 0.66.", "For light polarised in the direction in which the crystal conducts best, the ε₂ of the transitions between bands is already over 1 at 0.3 eV, the lowest energy that is looked at, so no onset is given. A clear window, in which it stays under 1 just above the plasmon, is looked for only where the plasmon lies under 5 eV.", "At 633 nm, depending on the polarisation, the reflectance runs from 61 to 64%, a contrast of 4 points by the unrounded values.", "The absorption of a small sphere of it in water has no strong, clear peak between 0.5 and 5 eV, but rises to 92 μm² per μm³ by 5 eV. The sphere's plasmon needs ε₁ near −3.5 and a small ε₂.", "From 0.3 eV, the lowest energy that is looked at, to 0.47 eV, ε₁ is negative for one polarisation and positive for another. But to count as hyperbolic it has to be larger in size than ε₂ in both, and no such range is 0.05 eV wide. Within that stretch it comes nearest at 0.31 eV, where ε is −19 + 152i at 35° from a and 18 + 137i at 49° from c."]}, "run_times": {"this_property": ["r²SCAN single point with independent-particle optics (8 atoms, 288 k-points, 197 bands, k·p interpolation between the k-points): 2.0 min on 16 vCPUs (Intel Xeon)."]}}